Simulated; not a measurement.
{"formula": "ZrTi3N4", "space_group": "Pm-3m", "property": "vacancy", "of": {"defect": "Zr vacancy", "charge": 0}, "method": {"name": "r²SCAN supercell, relaxed in a fixed cell", "program": "dft", "known_error": "In 25 pure metals the vacancy's energy was 0.3 eV from the measured one on average and up to 1.1 eV off; no alloy or metallic compound was checked, and of magnetic compounds only two oxides, whose O vacancies were 0.3 and 0.9 eV too high."}, "notes": ["It is in a supercell of 72 atoms that repeats every 9.7 Å.", "In the compound the chemical potential of Zr is at most its element's, and wherever it is lower, the vacancy costs less by as much."], "values": {"formation_energy_with_its_atom_put_in_its_element_eV": 3.28, "the_same_with_no_atom_moved_eV": 4.57, "element_as": "ω-Zr (space group P6/mmm, lower in r²SCAN than its usual form)", "change_of_net_moment_muB": 0.0}, "structure": {"cell": {"a": 4.343}, "sites": [["Zr", "1a", 0, 0, 0], ["Ti", "3c", 0, 0.5, 0.5], ["N", "1b", 0.5, 0.5, 0.5], ["N", "3d", 0.5, 0, 0]], "relaxed_in": "r²SCAN", "starting_structure": "an ordered model of a disordered alloy, made by putting other elements into a structure from the Materials Project or the Crystallography Open Database and relaxing it with the learned potential PET-OMat"}, "ground_state": {"method": "r²SCAN", "program": "dft", "energy_above_hull_meV_per_atom": 74, "magnetic_order": "none"}, "notes_on_the_results": {"notes": ["Relaxing moves the nearest atoms: 6 N by under 0.01 Å on average.", "A learned potential (PET-OMat) gave DFT its first guess, and found no other low minimum by pushing the atoms around this vacancy."]}, "run_times": {"this_property": ["The learned potential PET-OMat, relaxations of a supercell with a vacancy (71 atoms, 1 defect position): 63 s on 16 vCPUs (AMD EPYC).", "r²SCAN relaxation in a fixed cell, 2 runs (3×3×3 k-mesh): 22 s (72 atoms, 5 steps) and 47 s (71 atoms, 6 steps) on 16 vCPUs (AMD EPYC).", "r²SCAN single point, 4 runs (71 atoms): from 17 s (3×3×3 k-mesh) to 78 s (6×6×6 k-mesh) on 16 vCPUs (AMD EPYC), summing to 2.8 min.", "r²SCAN single point, 2 runs (8 atoms): 12 s (243 k-points) and 72 s (1,944 k-points) on 4 vCPUs (AMD EPYC).", "Together these used 85 vCPU-minutes.", "Its runs, timed or not, include those on the perfect crystal, but not any shared ones behind its element's energy."]}}